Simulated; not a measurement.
{"formula": "RbBa2IO6", "space_group": "R-3", "property": "effective masses", "method": {"name": "r²SCAN without spin–orbit coupling or phonons, as the bare bands' conductivity masses, averaged over each edge's carriers at 300 K", "program": "The DFT code and BoltzTraP2 26.3.1", "known_error": "In our tests against HSE06 with spin–orbit coupling, r²SCAN's mean masses were 8% off for the electrons of 12 semiconductors and 13% off for the holes of nine, which were mostly too light."}, "notes": ["A carrier's mass is the harmonic mean over directions.", "The distance to the next band is the least at one k-point, among the states within 0.1 eV of the edge.", "Coordinates of k are in the reciprocal axes of the conventional cell.", "The remaining notes are on the crystal's structure and ground state.", "The gap in r²SCAN is typically 20 to 30% too narrow, by our tests."], "caution": "The crystal's structure or ground state is in some doubt; see the notes after the results.", "structure": {"cell": {"a": 6.394, "c": 14.634}, "sites": [["Rb", "3a", 0, 0, 0], ["Ba", "6c", 0, 0, 0.2565], ["I", "3b", 0, 0, 0.5], ["O", "18f", 0.0444, 0.2598, 0.5748]], "relaxed_in": "r²SCAN", "starting_structure": "a calculated one from the Alexandria database"}, "values": {"electron_mass_mₑ": 0.63, "electron_masses_by_direction_mₑ": {"in the ab plane": 0.61, "along c": 0.65}, "electron_density_of_states_mass_mₑ": 0.6, "effective_density_of_conduction_states_at_300_K_per_cm3": 1.2e+19, "conduction_bottom_at": "Γ", "distance_to_the_next_conduction_band_eV": 2.3, "hole_mass_mₑ": 2.9, "hole_masses_by_direction_mₑ": {"in the ab plane": 2.7, "along c": 3.5}, "hole_density_of_states_mass_mₑ": 5.7, "effective_density_of_valence_states_at_300_K_per_cm3": 3.4e+20, "valence_top_at": "zone-boundary point k = (0.5, 0, 0.5)", "distance_to_the_next_valence_band_eV": 0.15}, "ground_state": {"method": "r²SCAN", "program": "dft", "energy_above_hull_meV_per_atom": 27, "magnetic_order": "none"}, "notes_on_the_results": {"notes": ["The remaining notes are on the crystal's structure and ground state.", "The crystal lies 27 meV per atom above another structure of this formula, one from our own calculations in space group P2_1/m."]}, "run_times": {"this_property": ["r²SCAN single point with band energies, 2 runs (10 atoms, 4×4×4 k-mesh): 10 s (bands at 60 k-points) and 10 s (bands at 118 k-points) on 4 vCPUs.", "r²SCAN single point with band energies, 3 runs (10 atoms, 4×4×4 k-mesh): from 5 s (bands at 320 k-points) to 10 s (bands at 298 k-points) on 16 vCPUs, summing to 20 s.", "BoltzTraP2, band interpolation and Boltzmann transport (10 atoms, 4 bands, 436 irreducible k-points): 5 s on 4 vCPUs (Intel Xeon).", "Together these used 7.0 vCPU-minutes."]}}